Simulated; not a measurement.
{"formula": "ZrNb3O6", "space_group": "R-3", "property": "relaxed structure and formation energy", "method": {"name": "r²SCAN", "program": "dft", "known_error": "On oxides and halides in our tests, it missed measured formation enthalpies by 0.07 eV per atom and volumes by 1% on average. Its competing phases and elements may have used any of our builds. Put on one zero, their energies agreed within 0.13 meV per atom in nine of ten, but about one magnetic run in fifty ended in another state."}, "notes": ["A learned potential took the relaxation's first steps, and DFT finished it. No distortion of lower symmetry was looked for, except any that an order of spins or orbitals brings, so the crystal may be unstable against one.", "The hull is built from a list of measured and predicted phases of these elements, in the same method. Most of those were relaxed by a learned potential and then loosely by DFT, which in a few left the potential's cell as it was.", "In our tests the cohesive energies of 22 transition metals missed by 0.4 eV per atom on average, and a compound carries its elements' errors in proportion.", "A label such as O1 counts that element's sites, in the structure's order.", "The formation energy is relative to ω-Zr (lower in r²SCAN than its usual form), bcc Nb and O₂ molecules.", "Our list of phases has no other structure of this formula, so none was compared.", "The gap in r²SCAN is typically 20 to 30% too narrow, by our tests."], "structure": {"cell": {"a": 8.179, "c": 14.559}, "sites": [["Zr", "6c", 0, 0, 0.2232], ["Nb", "18f", 0.0217, 0.2094, 0.4224], ["O", "18f", 0.0219, 0.2042, 0.6722], ["O", "18f", 0.0799, 0.503, 0.8302]], "relaxed_in": "r²SCAN", "before_relaxation": {"source": "a guess, made by putting other elements into another crystal's structure, and relaxing or resizing it with learned potentials", "space_group": "R-3", "cell": {"a": 8.166, "c": 14.634}, "sites": [["Zr", "6c", 0, 0, 0.2252], ["Nb", "18f", 0.0234, 0.2105, 0.4224], ["O", "18f", 0.0234, 0.2067, 0.672], ["O", "18f", 0.0807, 0.4967, 0.8326]]}}, "values": {"formation_energy_eV_per_atom": -2.875, "energy_above_hull_meV_per_atom": 0, "cohesive_energy_eV_per_atom": 7.08, "band_gap_eV": 1.22, "gap_is_direct": false, "least_direct_gap_eV": 1.47, "density_g_per_cm3": 5.5, "volume_Å3_per_atom": 14.06, "magnetic_order": "none", "dimensions_of_bonding": 3, "is_polar": false, "nearest_neighbours_Å": {"Zr–O": 2.02, "Nb–O": 2.04}, "neighbours": {"Zr": "6 O (3 at 2.02 and 3 at 2.20 Å) [ZrO₆ octahedron, angles 77 to 103°]", "Nb": "5 O at 2.04 to 2.31 Å and 4 Nb (2 at 2.79 and 2 at 2.82 Å) [distorted NbO₅ square pyramid]", "O1": "3 Nb (1 at 2.11, 1 at 2.12 and 1 at 2.31 Å) and 1 Zr at 2.20 Å", "O2": "1 Zr at 2.02 Å and 2 Nb at 2.04 and 2.11 Å"}, "shortest_distances_of_other_pairs_Å": {"Zr–Nb": 3.32}, "lowest_mixture_of_other_formulas": [{"formula": "Nb2O3", "space_group": "R-3", "share_of_atoms": 0.5, "formation_energy_eV_per_atom": -2.586, "structure_is_by_analogy": true}, {"formula": "ZrO2", "space_group": "P2_1/c", "share_of_atoms": 0.3, "formation_energy_eV_per_atom": -3.742, "structure_is_from": "the Materials Project"}, {"formula": "NbO", "space_group": "Pm-3m", "share_of_atoms": 0.2, "formation_energy_eV_per_atom": -2.218, "structure_is_from": "the Materials Project"}], "energy_above_that_mixture_meV_per_atom": -15}, "notes_on_the_results": {"notes": ["Through its 6 O, Zr shares edges with 6 Nb, and corners with 3 Nb. Through its 5 O, Nb shares edges with 2 Zr and 1 Nb, and corners with 1 Zr and 6 Nb (Nb–O–Nb 84 to 163°).", "The relaxed crystal is itself among the listed phases, one built by analogy with a form of TiNb₃O₆.", "No lower state came from starting with parallel or opposed spins.", "The band gap is indirect, from Γ to the zone-boundary point k = (0, 0.5, 1). The least direct gap lies at a point near k = (0.08, 0.21, 1.43). Here k is in the reciprocal axes of the conventional cell."]}, "run_times": {"relaxation_and_ground_state": ["The learned potential PET-MAD, first guess at the structure, which DFT may not use (20 atoms): 10 s on 4 vCPUs (Intel Xeon).", "r²SCAN single point, 2 runs (20 atoms): 6 s (3×3×3 k-mesh, light settings) and 16 s (50 k-points, spin-polarised) on 4 vCPUs (AMD EPYC).", "r²SCAN single point, 2 runs (20 atoms): 7 s (162 k-points) and 10 s (3×3×3 k-mesh, spin-polarised, light settings) on 16 vCPUs (AMD EPYC).", "r²SCAN relaxation (20 atoms, 50 k-points, 6 steps): 7 s on 16 vCPUs (AMD EPYC).", "r²SCAN single point with band energies, 2 runs (20 atoms, 50 k-points): 6 s (bands at 40 k-points) and 8 s (bands at 53 k-points) on 16 vCPUs (AMD EPYC).", "r²SCAN single point with band energies (20 atoms, 50 k-points, bands at 15 k-points): 12 s on 4 vCPUs (AMD EPYC).", "Together these used 13 vCPU-minutes."]}}